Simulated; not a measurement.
{"material": "amorphous Si₉₁Zr₉ oxide", "nominal_atomic_percent": {"O": 66.67, "Si": 30.33, "Zr": 3.0}, "how_its_cells_were_made": "The learned potential PET-MAD-S 1.6 cooled 6 melts of about 99 atoms (starting temperature 4200 to 4500 K) at 92 to 99 K/ps, with its pressure corrected to DFT's, to 45% of their starting temperature, and then to 300 K in a few ps. VASP, in r²SCAN+rVV10 without spin, then relaxed each glass's atoms and volume at 0 K. Springs kept the hot anions from pairing. So fast a quench leaves more disorder than a real glass has, and the composition may really crystallise or unmix.", "cell": "Number 6 of 6. One cell's values scatter about the glass's.", "atoms_in_the_cell": {"O": 66, "Si": 30, "Zr": 3}, "structure": {"method": "A learned potential's quench, last relaxed in r²SCAN+rVV10 by our DFT code.", "cubic_cell_side_angstrom": 11.323, "positions_angstrom": {"O": [[8.19, 4.15, 2.3], [1.11, 0.48, 2.39], [8.02, 7.24, 8.05], [3.38, 4.44, 3.79], [4.82, 10.86, 9.25], [11.18, 2.97, 0.23], [10.77, 9.64, 1.57], [5.5, 8.91, 4.87], [10.24, 3.07, 9.15], [10.06, 8.91, 7.32], [8.94, 10.3, 11.07], [7.62, 1.65, 1.8], [2.08, 5.53, 5.66], [0.17, 7.16, 6.15], [5.66, 8.18, 7.41], [4.85, 1.39, 11.18], [3.52, 10.04, 7.04], [0.67, 6.11, 0.86], [5.1, 8.6, 2.39], [1.54, 6.31, 3.23], [1.04, 9.68, 6.69], [10.21, 5.29, 10.5], [6.19, 2.39, 6.81], [5.78, 5.8, 8.64], [2.44, 11.27, 4.67], [3.9, 1.27, 7.49], [7.75, 9.11, 6.19], [1.72, 2.6, 5.21], [11.31, 10.25, 10.35], [2.46, 7.76, 7.95], [6.58, 6.07, 6.19], [7.05, 0.45, 10.16], [10.66, 2.11, 6.78], [10.18, 7.89, 11.06], [10.41, 5.48, 2.75], [4.94, 3.68, 9.89], [1.13, 3.85, 2.35], [3.6, 10.75, 2.3], [3.77, 7.07, 4.24], [5.44, 10.26, 0.42], [10.76, 9.15, 4.64], [6.17, 11.05, 2.86], [8.53, 5.56, 4.46], [5.85, 10.8, 6.77], [8.8, 11.14, 3.2], [0.55, 0.84, 8.49], [3.25, 3.27, 0.55], [8.55, 3.29, 11.2], [6.03, 3.51, 0.89], [1.09, 5.44, 7.98], [7.99, 9.75, 8.73], [4.25, 2.49, 5.22], [9.31, 0.65, 8.85], [0.97, 7.05, 9.92], [8.46, 3.23, 6.27], [10.83, 4.63, 6.13], [7.27, 1.52, 4.48], [11.09, 0.5, 4.89], [1.72, 0.92, 10.88], [4.15, 3.98, 7.47], [2.12, 10.19, 9.1], [6.48, 4.0, 4.67], [3.06, 1.92, 2.98], [9.9, 3.26, 4.18], [3.28, 5.68, 9.35], [6.23, 6.56, 3.67]], "Si": [[6.14, 9.27, 6.28], [10.44, 1.69, 8.38], [2.27, 9.34, 7.75], [4.53, 4.79, 8.83], [11.13, 8.71, 6.12], [4.56, 11.11, 7.69], [6.94, 5.56, 4.72], [4.74, 2.99, 0.02], [10.32, 9.48, 0.06], [6.5, 6.8, 7.62], [10.0, 3.3, 5.81], [5.54, 0.07, 10.59], [7.46, 0.69, 3.09], [1.98, 6.47, 8.83], [3.02, 2.94, 4.28], [5.1, 10.18, 2.0], [10.05, 3.67, 10.66], [7.58, 3.15, 1.18], [8.36, 10.96, 9.72], [11.12, 6.57, 10.92], [2.72, 5.86, 4.21], [1.12, 11.24, 9.81], [4.6, 2.58, 6.78], [9.28, 4.58, 3.4], [0.69, 5.67, 6.44], [0.63, 5.37, 2.28], [8.49, 8.74, 7.59], [5.15, 7.77, 3.78], [2.57, 0.34, 3.12], [7.09, 2.75, 5.51]], "Zr": [[1.56, 2.33, 1.08], [1.2, 0.82, 5.99], [10.67, 10.62, 3.3]]}}, "density": {"method": "The volume that VASP's r²SCAN+rVV10 gave after the learned potential's quench.", "known_error": "It was 4% from the measured density (root mean square) in 45 oxide glasses and dense films.", "g_per_cm3": 2.48}, "thermal_conductivity": {"method": "Calculated by the harmonic theory of Allen and Feldman, in r²SCAN+rVV10 without spin, by our plane-wave PAW DFT code. That relaxed the cell's atoms again at its volume, to 0.003 eV/Å, and found its force constants by perturbation theory, at 500 eV and Γ. They were interpolated to 4×4×4 wavevectors, with the long-ranged forces of the Born charges. A mode's diffusivity sums its couplings to the others by the heat flux, and we gave that sum's delta function a Gaussian's standard deviation of 1.5 meV, which is four spacings of the lower half of the modes. The modes have Bose–Einstein statistics, and the structure is frozen at every temperature. Anharmonicity, the long free paths of sound waves, any electrons' heat and a film's interfaces are left out.", "known_error": "It usually reads low, and it failed its check on films. For about 55 bulk oxide glasses at room temperature, it gave a median 0.8 of the measured value, and 0.65 to 1.1 for eight in ten. About a quarter of those were measured as diffusivities, which we multiplied by our own heat capacities. For 19 oxide and nitride films the median was 0.8 too, but that range was 0.5 to 1.6, and it predicted the changes between one laboratory's films no better than assuming none. In–Zn and In–Ga–Zn oxides read 0.45 to 0.75, and no oxide of Hf or Zr could be checked. Other temperatures are nearly unchecked, and the cold values can be much lower still, as Si₃N₄'s was at 100 K.", "at_300_k_w_per_m_k": 0.915, "along_x_y_and_z_at_300_k_w_per_m_k": [0.939, 0.959, 0.848], "by_temperature_w_per_m_k": {"100 K": 0.466, "150 K": 0.641, "200 K": 0.762, "250 K": 0.849, "300 K": 0.915, "400 K": 1.01, "500 K": 1.06, "600 K": 1.1}}, "dielectric_response": {"method": "Perturbation theory in r²SCAN+rVV10 by our DFT code, on a shifted 2×2×2 mesh, with the ions' part from the harmonic modes at Γ. One soft mode can dominate that part in a cell.", "known_error": "These weren't themselves checked against measurements. In 356 oxide cells both constants were a median 2% above those of a method in VASP, whose static constant erred by about 25% against measured oxides. That one was 1.6 to 1.8 times too high for five of nine films with much La or Zr, and only 0.4 to 0.6 of the four highest measured constants, those of Nb₂O₅, SrTa₂O₆, LaLuO₃ and a bismuth borate.", "electronic_dielectric_constant": 2.32, "static_dielectric_constant": 4.67, "mean_born_charges_e": {"O": -1.7, "Si": 3.3, "Zr": 4.31}}, "run_times": ["r²SCAN+rVV10 relaxation, perturbation theory with a field and Allen–Feldman sums in our DFT code (99 atoms): 483 s on 16 vCPUs (AMD EPYC)."]}